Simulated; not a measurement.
{"formula": "Sr2Pd4GaSb3", "space_group": "P-4m2", "property": "relaxed structure and formation energy", "method": {"name": "r²SCAN", "program": "dft", "known_error": "On compounds other than oxides and halides in our tests, it missed measured formation enthalpies by 0.06 eV per atom and volumes by 1.6% on average. Its competing phases and elements may have used any of our builds. Put on one zero, their energies agreed within 0.13 meV per atom in nine of ten, but about one magnetic run in fifty ended in another state."}, "notes": ["A learned potential took the relaxation's first steps, and DFT finished it. No distortion of lower symmetry was looked for, except any that an order of spins or orbitals brings, so the crystal may be unstable against one.", "The values with spin–orbit coupling rest on a further run, with no atom moved. All the others leave it out.", "The hull is built from a list of measured and predicted phases of these elements, in the same method. Most of those were relaxed by a learned potential and then loosely by DFT, which in a few left the potential's cell as it was.", "In our tests the cohesive energies of 22 transition metals missed by 0.4 eV per atom on average, and a compound carries its elements' errors in proportion.", "The states at the Fermi level are averaged over about 0.1 eV.", "A label such as Pd1 counts that element's sites, in the structure's order.", "Our list of phases has no other structure of this formula, so none was compared."], "values": {"formation_energy_eV_per_atom": -0.826, "energy_above_hull_meV_per_atom": 24, "cohesive_energy_eV_per_atom": 3.87, "band_gap_eV": 0.0, "states_at_fermi_level_per_eV_per_atom": 0.53, "unenhanced_sommerfeld_coefficient_mJ_per_K2_per_mol_of_atoms": 1.25, "density_g_per_cm3": 7.66, "volume_Å3_per_atom": 22.45, "magnetic_order": "none", "formation_energy_with_spin_orbit_eV_per_atom": -0.821, "band_gap_with_spin_orbit_eV": 0.0, "states_at_fermi_level_with_spin_orbit_per_eV_per_atom": 0.53, "dimensions_of_bonding": 3, "is_polar": false, "nearest_neighbours_Å": {"Pd–Ga": 2.63, "Pd–Sb": 2.63, "Sr–Sb": 3.47}, "neighbours": {"Sr": "6 Sb (4 at 3.47 and 2 at 3.54 Å), 8 Pd (4 at 3.51 and 4 at 3.52 Å) and 2 Ga at 3.54 Å [1 more Sb at 4.06 Å]", "Pd1 and Pd2": "4 Sb at 2.68 Å, 4 Pd at 3.24 Å and 4 Sr at 3.51 Å", "Pd3": "2 Ga at 2.63 Å, 3 Sb (2 at 2.63 and 1 at 2.65 Å) and 4 Sr at 3.52 Å", "Ga": "4 Pd at 2.63 Å, 4 Sb at 3.24 Å and 4 Sr at 3.54 Å", "Sb1": "4 Pd at 2.63 Å, 4 Ga at 3.24 Å and 4 Sr at 3.54 Å", "Sb2": "5 Pd (1 at 2.65 and 4 at 2.68 Å) and 4 Sr at 3.47 Å [1 more Sr at 4.06 Å]"}, "lowest_mixture_of_other_formulas": [{"formula": "Sr3Pd4Sb4", "space_group": "Immm", "share_of_atoms": 0.55, "formation_energy_eV_per_atom": -0.929, "structure_is_from": "Alexandria"}, {"formula": "SrPd2Sb2", "space_group": "P4/nmm", "share_of_atoms": 0.25, "formation_energy_eV_per_atom": -0.828, "structure_is_from": "the Materials Project"}, {"formula": "PdGa", "space_group": "P2_13", "share_of_atoms": 0.2, "formation_energy_eV_per_atom": -0.656, "structure_is_from": "the Materials Project"}], "energy_above_that_mixture_meV_per_atom": 24}, "structure": {"cell": {"a": 4.577, "c": 10.717}, "sites": [["Sr", "2g", 0, 0.5, 0.2486], ["Pd", "1a", 0, 0, 0], ["Pd", "1b", 0.5, 0.5, 0], ["Pd", "2g", 0, 0.5, 0.6218], ["Ga", "1c", 0.5, 0.5, 0.5], ["Sb", "1d", 0, 0, 0.5], ["Sb", "2g", 0, 0.5, 0.8693]], "relaxed_in": "r²SCAN", "before_relaxation": {"source": "a calculated one from the Alexandria database", "space_group": "P-4m2", "cell": {"a": 4.609, "c": 10.797}, "sites": [["Sr", "2g", 0, 0.5, 0.2474], ["Pd", "1a", 0, 0, 0], ["Pd", "1b", 0.5, 0.5, 0], ["Pd", "2g", 0, 0.5, 0.6236], ["Ga", "1c", 0.5, 0.5, 0.5], ["Sb", "1d", 0, 0, 0.5], ["Sb", "2g", 0, 0.5, 0.8695]]}}, "notes_on_the_results": {"notes": ["The formation energy is relative to fcc Sr (ferromagnetic in r²SCAN, unlike the real metal; the moments lower that metal by about 8 meV per Sr atom), fcc Pd (ferromagnetic in r²SCAN, unlike the real metal; the moments lower that metal by about 10 meV per Pd atom), α-Ga and rhombohedral Sb.", "No lower state came from starting with parallel or opposed spins."]}, "run_times": {"relaxation_and_ground_state": ["The learned potential PET-MAD, first guess at the structure, which DFT may not use (10 atoms): 15 s on 4 vCPUs (AMD EPYC).", "r²SCAN single point, 11 runs: from 13 s (10 atoms, 144 k-points, light settings) to 38 s (20 atoms, 72 k-points, spin-polarised, light settings) on 4 vCPUs (AMD EPYC), summing to 4.2 min.", "r²SCAN single point (20 atoms, 72 k-points, spin-polarised, light settings): 27 s on 16 vCPUs (AMD EPYC).", "r²SCAN relaxation (10 atoms, 192 k-points, 4 steps): 12 s on 16 vCPUs (AMD EPYC).", "r²SCAN single point with band energies (10 atoms, 196 k-points, bands at 121 k-points): 16 s on 16 vCPUs (AMD EPYC).", "r²SCAN single point with density of states (10 atoms, 147 k-points, 1,176-point k-mesh for the density of states): 15 s on 16 vCPUs (AMD EPYC).", "r²SCAN+SOC single point with density of states (10 atoms, 147 k-points, 1,176-point k-mesh for the density of states): 52 s on 16 vCPUs (AMD EPYC).", "Together these used 50 vCPU-minutes."]}}